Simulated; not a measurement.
{"formula": "TiTa", "space_group": "P2_1/m", "property": "Bader charges", "method": {"name": "r²SCAN, with Bader's analysis of the density", "program": "our DFT code", "known_error": "In our tests on over 100 crystals, our DFT code's and VASP's mean charges of an element differed by 0.01 e in the median, and by about 0.3 e at most, in perchlorates, where our DFT code's match a calculation with all the electrons."}, "notes": ["Sites are numbered by element in the order of the structure's list, and are given only where an element's atoms differ by 0.05 e or more.", "A Bader charge is not an oxidation state: in a salt it's usually smaller, and in an alloy it also counts how the atoms share the space.", "Our own script averages the atoms' charges, and gives any maximum of the density on a bond between two like atoms of a non-metal or metalloid to those atoms.", "Electrons between the atoms, as in an electride, count as an atom's unless the density has a maximum there.", "The values leave out spin–orbit coupling."], "caution": "The crystal's structure or ground state is in some doubt; see the notes after the results.", "structure": {"cell": {"a": 5.722, "b": 4.613, "c": 8.012, "beta": 91.32}, "sites": [["Ti", "2e", 0.0132, 0.25, 0.0861], ["Ti", "2e", 0.5149, 0.25, 0.088], ["Ti", "2e", 0.7542, 0.25, 0.7516], ["Ta", "2e", 0.2538, 0.25, 0.7588], ["Ta", "2e", 0.4196, 0.25, 0.4225], ["Ta", "2e", 0.9197, 0.25, 0.4176]], "relaxed_in": "r²SCAN", "starting_structure": "a calculated one from the Open Quantum Materials Database"}, "values": {"mean_charges_e": {"Ti": 0.67, "Ta": -0.67}, "charges_of_unlike_sites_e": {"Ti1": 0.49, "Ti2": 0.54, "Ti3": 0.97, "Ta1": -1.1, "Ta2": -0.51, "Ta3": -0.39}, "mean_basin_volumes_Å3": {"Ti": 13.5, "Ta": 21.7}}, "ground_state": {"method": "r²SCAN", "program": "our DFT code", "energy_above_hull_meV_per_atom": 58, "magnetic_order": "ferrimagnetic", "kind_of_order_is_decided_in_this_method": false}, "notes_on_the_results": {"notes": ["The remaining notes are on the crystal's structure and ground state.", "DFT often gives a metal weak moments that the real one lacks, so this one's may not be real."]}, "run_times": {"this_property": ["Our DFT code, r²SCAN single point with Bader charges (12 atoms, 448 k-points, spin-polarised): 1.8 min on 16 vCPUs (AMD EPYC)."]}}